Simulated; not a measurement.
{"material": "amorphous Ge₃₆Te₆₄", "nominal_atomic_percent": {"Ge": 36.0, "Te": 64.0}, "how_its_cells_were_made": "A learned potential (a NEP) cooled 6 melts of about 100 atoms (starting temperature 1200 K) at 0.7 to 2.1 K/ps, under 0.3 GPa, and another, PET-MAD, annealed them. VASP, in r²SCAN+rVV10 without spin, then relaxed each glass's atoms and volume at 0 K. The melts were cooled under a load, which was chosen to bring six trial glasses near their measured densities. So fast a quench leaves more disorder than a real glass has, and the composition may really crystallise or unmix.", "cell": "Number 1 of 6. One cell's values scatter about the glass's.", "atoms_in_the_cell": {"Ge": 36, "Te": 64}, "structure": {"method": "A learned potential's quench, last relaxed in r²SCAN+rVV10 by our DFT code.", "cubic_cell_side_angstrom": 14.893, "positions_angstrom": {"Ge": [[8.98, 9.65, 3.74], [0.38, 3.84, 5.05], [9.88, 7.39, 9.43], [8.48, 0.72, 8.03], [3.41, 4.95, 7.64], [1.97, 13.69, 10.6], [9.49, 9.26, 12.42], [3.05, 10.31, 3.2], [2.59, 6.77, 11.35], [14.7, 2.48, 1.22], [10.06, 14.61, 0.21], [5.42, 7.82, 13.73], [5.74, 11.23, 5.38], [14.44, 5.1, 8.88], [14.73, 9.98, 4.87], [9.53, 1.7, 12.0], [9.11, 6.32, 6.31], [3.62, 2.55, 2.65], [4.88, 8.99, 2.31], [5.94, 12.51, 9.11], [14.53, 11.16, 11.94], [5.92, 0.02, 11.63], [9.77, 6.97, 13.18], [7.46, 4.38, 6.26], [6.1, 6.61, 9.92], [2.98, 1.33, 14.09], [12.77, 7.1, 5.61], [11.87, 8.55, 2.14], [8.41, 9.33, 1.2], [1.34, 8.19, 14.66], [7.01, 0.67, 1.67], [0.65, 1.58, 8.34], [13.6, 14.51, 13.05], [13.71, 5.73, 12.26], [13.4, 12.65, 8.93], [9.73, 11.39, 6.94]], "Te": [[10.03, 10.72, 14.49], [8.15, 6.79, 0.3], [12.5, 1.8, 2.47], [8.96, 5.58, 11.15], [4.46, 10.99, 7.64], [9.63, 2.49, 9.52], [11.31, 12.85, 5.1], [7.89, 8.1, 7.78], [4.57, 12.51, 11.33], [12.88, 4.34, 3.75], [11.23, 5.77, 7.79], [12.57, 14.04, 0.69], [6.22, 8.73, 4.59], [4.26, 6.8, 1.13], [7.78, 12.77, 5.58], [11.17, 9.55, 10.44], [5.4, 1.14, 3.93], [1.81, 3.71, 9.59], [10.27, 13.74, 8.36], [13.96, 9.19, 13.48], [13.9, 13.4, 6.12], [5.94, 0.15, 8.37], [2.33, 14.73, 7.4], [3.6, 7.43, 8.9], [3.57, 14.12, 0.62], [8.81, 13.71, 2.3], [3.6, 1.38, 11.6], [1.28, 10.77, 1.4], [7.65, 3.03, 13.27], [0.07, 12.28, 3.62], [0.81, 11.2, 9.55], [12.99, 9.57, 6.74], [6.01, 4.13, 8.47], [14.21, 8.0, 3.22], [4.96, 5.46, 12.24], [4.18, 3.38, 0.27], [11.76, 2.4, 13.17], [1.05, 12.94, 13.18], [12.89, 3.66, 10.82], [6.1, 14.15, 14.4], [14.86, 5.07, 1.27], [9.16, 14.07, 12.66], [6.13, 10.51, 0.67], [8.28, 11.57, 9.85], [4.2, 12.56, 3.75], [12.2, 12.27, 11.7], [10.03, 7.11, 3.82], [8.84, 2.15, 5.84], [14.5, 7.34, 10.34], [14.11, 0.2, 10.05], [3.35, 2.15, 6.04], [12.01, 6.22, 14.29], [0.36, 6.21, 6.61], [3.57, 4.72, 4.19], [11.43, 11.12, 2.82], [13.74, 2.46, 6.74], [6.32, 5.11, 3.98], [1.14, 5.37, 13.54], [1.33, 1.32, 2.98], [2.28, 9.14, 5.4], [0.41, 1.82, 13.64], [9.05, 2.27, 0.69], [7.04, 9.57, 11.55], [3.03, 9.09, 12.71]]}}, "density": {"method": "The volume that VASP's r²SCAN+rVV10 gave after the learned potential's quench.", "known_error": "It was about 4% under the measured density in 32 chalcogenide glasses and films.", "g_per_cm3": 5.42}, "thermal_conductivity": {"method": "Calculated by the harmonic theory of Allen and Feldman, in r²SCAN+rVV10 without spin, by our plane-wave PAW DFT code. That relaxed the cell's atoms again at its volume, to 0.003 eV/Å, and found its force constants by perturbation theory, at 300 eV and Γ. They were interpolated to 4×4×4 wavevectors. The long-ranged forces of the Born charges are left out in this cell, where the filled and empty levels at that k-point, which may be a defect's, lie within 0.5 eV, and the levels there are smeared by 0.05 eV. A mode's diffusivity sums its couplings to the others by the heat flux, and we gave that sum's delta function a Gaussian's standard deviation of 0.29 meV, which is four spacings of the lower half of the modes. The modes have Bose–Einstein statistics, and the structure is frozen at every temperature. Anharmonicity, the long free paths of sound waves, any electrons' heat and a film's interfaces are left out.", "known_error": "It usually reads low, and it failed its check on changes. For about 35 chalcogenide glasses and films at room temperature, it gave a median of about 0.75 of the measured value, and 0.6 to 1.15 for eight in ten. Most bulk selenides read about 0.7, as did Ge₂Sb₂Te₅, the best-measured film, while one laboratory's films and two Te-rich glasses mostly read high. It followed the changes among bulk Ge–Ga–Se glasses, but among like tellurides it did worse than assuming none. Other temperatures are unchecked, and many such glasses soften or crystallise below 600 K.", "at_300_k_w_per_m_k": 0.153, "along_x_y_and_z_at_300_k_w_per_m_k": [0.151, 0.137, 0.17], "by_temperature_w_per_m_k": {"100 K": 0.144, "150 K": 0.149, "200 K": 0.151, "250 K": 0.152, "300 K": 0.153, "400 K": 0.153, "500 K": 0.153, "600 K": 0.154}}, "notes_on_the_results": {"remarks": ["2 of the 6 melts showed Bragg peaks at first, and ended amorphous only when cooled again, faster."]}, "run_times": ["r²SCAN+rVV10 relaxation, perturbation theory and Allen–Feldman sums in our DFT code (100 atoms): 2,811 s on 16 vCPUs (AMD EPYC)."]}